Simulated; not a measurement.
{"material": "amorphous Cu₇₅La₂₅", "nominal_atomic_percent": {"Cu": 75.0, "La": 25.0}, "how_its_cells_were_made": "The learned potential PET-MAD-S 1.6 cooled 6 melts of about 100 atoms (starting temperature 1500 to 1600 K) at 12 to 13 K/ps, with its pressure corrected to DFT's, to 45% of their starting temperature, and then to 300 K in a few ps. VASP, in r²SCAN at one k-point, without spin, then relaxed each glass's atoms and volume at 0 K. So fast a quench leaves more disorder than a real glass has, and the composition may really crystallise or unmix.", "cell": "Number 4 of 6. One cell's values scatter about the glass's.", "atoms_in_the_cell": {"Cu": 75, "La": 25}, "structure": {"method": "A learned potential's quench, relaxed in r²SCAN by VASP.", "cubic_cell_side_angstrom": 12.182, "positions_angstrom": {"Cu": [[8.02, 9.27, 7.28], [6.67, 10.33, 8.98], [12.0, 8.78, 10.78], [6.33, 3.84, 6.44], [9.6, 8.71, 11.43], [9.5, 7.36, 1.41], [6.55, 10.62, 5.48], [5.5, 2.77, 1.01], [2.49, 3.24, 10.65], [7.25, 4.66, 0.66], [1.86, 8.08, 7.48], [0.2, 9.88, 4.93], [3.12, 6.52, 6.13], [2.06, 5.63, 2.57], [1.77, 0.44, 11.72], [6.34, 0.49, 9.55], [0.73, 11.14, 9.91], [11.54, 8.61, 0.89], [4.59, 5.4, 7.77], [7.99, 12.17, 11.23], [3.32, 0.95, 5.65], [1.54, 11.84, 1.78], [5.64, 7.85, 9.97], [11.02, 11.79, 6.41], [2.26, 11.17, 4.07], [9.05, 1.7, 9.85], [6.4, 2.41, 10.94], [3.9, 6.84, 1.35], [4.12, 10.87, 5.55], [9.72, 1.18, 4.87], [4.62, 4.71, 2.21], [9.92, 0.26, 2.63], [0.45, 7.03, 9.14], [9.78, 3.72, 8.69], [11.69, 10.69, 2.62], [3.66, 11.2, 0.68], [7.59, 6.68, 11.38], [0.31, 4.13, 3.37], [5.29, 11.73, 7.44], [1.6, 10.02, 11.98], [9.54, 6.71, 3.85], [7.29, 2.92, 8.61], [1.95, 8.9, 9.76], [11.56, 3.94, 1.08], [11.86, 1.45, 1.34], [7.15, 8.14, 5.24], [3.38, 7.02, 9.3], [4.96, 9.02, 4.14], [6.94, 9.94, 3.02], [11.69, 6.21, 2.11], [7.7, 5.73, 5.09], [10.43, 2.77, 3.03], [4.06, 1.55, 11.38], [5.87, 0.4, 0.18], [4.71, 9.2, 1.71], [3.85, 6.81, 3.8], [9.31, 9.77, 1.78], [2.64, 8.89, 5.28], [11.24, 1.92, 7.31], [11.14, 8.36, 3.18], [9.0, 10.65, 9.65], [8.09, 4.12, 10.55], [9.44, 4.93, 2.18], [0.46, 3.62, 5.76], [3.73, 8.38, 11.63], [7.82, 11.79, 1.58], [5.45, 6.01, 5.44], [7.68, 0.2, 4.01], [2.02, 1.11, 9.41], [5.79, 1.28, 5.58], [10.84, 12.16, 8.86], [10.82, 5.88, 7.89], [1.55, 1.95, 7.13], [9.34, 7.23, 6.22], [8.05, 8.4, 9.59]], "La": [[1.51, 4.68, 8.21], [3.43, 3.87, 4.82], [4.93, 0.04, 3.01], [7.05, 3.23, 3.57], [10.33, 5.9, 11.06], [10.93, 9.02, 8.1], [8.87, 2.3, 0.63], [4.43, 2.31, 8.26], [0.34, 6.7, 5.16], [9.42, 10.01, 4.69], [9.82, 4.0, 5.73], [11.87, 2.43, 10.36], [1.62, 11.15, 7.17], [4.99, 8.53, 7.2], [1.4, 6.27, 11.91], [1.95, 8.83, 2.41], [10.92, 11.37, 11.99], [6.82, 9.58, 12.05], [4.91, 5.12, 11.13], [0.38, 1.08, 4.28], [2.36, 2.71, 1.34], [3.94, 10.99, 10.12], [7.53, 5.93, 8.2], [8.19, 0.42, 7.28], [6.79, 6.95, 2.51]]}}, "density": {"method": "The volume that VASP's r²SCAN gave after the learned potential's quench.", "known_error": "Against 31 measured amorphous metals it was 3% high on average, and its root-mean-square error in a change was 9%.", "g_per_cm3": 7.57}, "resistivity": {"method": "Calculated by the Kubo–Greenwood formula, in r²SCAN without spin, by our plane-wave PAW DFT code, at 500 eV on a shifted 3×3×3 mesh. The formula's delta function is broadened to a half-width of 0.1 eV at 1/e of its height. The conductivity is averaged over the axes. The structure is VASP's relaxed one, with no thermal motion, so the temperature enters only by the Fermi function. Spin–orbit coupling, localisation beyond the cell, and a real sample's impurities, voids and surfaces are left out.", "known_error": "It narrowly missed our bar on 93 measured amorphous metals with under 40% of Mn, Fe and Co. It was about 10% low on average, and the root-mean-square error of the logarithm was 26% (32% among films), against 53% for one constant. By a split made afterwards, the 71 that are based on transition metals give 21% against 28%, with 83% of clearly different pairs in the right order, where our bar is 85%. All ten that measure over 300 µΩ cm came out at 0.4 to 0.7 of that. Only one of the 93 held nitrogen, and none was a boride or phosphide of an early transition metal.", "at_300_k_microohm_cm": 132.0, "at_other_broadenings_microohm_cm": {"0.05 eV": 129.0, "0.2 eV": 139.0, "0.4 eV": 142.0}, "notes_on_the_results": {"cautions": ["Among the checked alloys that were calculated at 100 to 200 µΩ cm, one constant did as well as this method (22%), so a small difference from another such alloy may not be real."]}}, "density_of_states": {"method": "Our sums over the same levels, in r²SCAN without spin, by our plane-wave PAW DFT code, each broadened by exp(−x²/s²) with s = 0.15 eV, and counting both spins.", "known_error": "It wasn't checked against measurements. A measured Sommerfeld coefficient is larger than the bare one, by the electrons' coupling to vibrations and spins.", "at_the_fermi_level_per_ev_and_atom": 0.55}, "run_times": ["r²SCAN ground state and Kubo–Greenwood sums in our DFT code (100 atoms): 476 s on 16 vCPUs (AMD EPYC)."]}